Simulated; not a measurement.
{"formula": "Sr2CeZnS5", "space_group": "Cmc2_1", "property": "electric field gradients and quadrupole couplings", "method": {"name": "r²SCAN", "program": "dft", "known_error": "In our tests on 74 crystals, 83 quadrupole couplings of various elements lay typically 10% from the measured ones, and within 25% four times in five, though small ones can be far off."}, "notes": ["The gradients are for atoms at rest. Vzz is the tensor's principal value of largest size. A coupling is the size of eQVzz/h, for the isotope's tabulated quadrupole moment Q (Stone, IAEA, INDC(NDS)-0833, 2021). A site's number counts its element's sites in the structure's order.", "Spin–orbit coupling is left out, which can move the gradients at and beside Ce. In our tests it moved some heavy elements' by next to nothing, and Bi's in Bi₂Se₃ by over half.", "The remaining notes are on the crystal's structure and ground state.", "r²SCAN leaves the 4f electron of trivalent Ce at the Fermi level, which can make an insulator a metal. A partly filled 4f shell has several states in r²SCAN, and a calculation can end in one that is up to 0.1 eV per atom above the lowest."], "caution": "The crystal's structure or ground state is in some doubt; see the notes after the results.", "values": {"sites": {"Sr1": {"Vzz_1e21_V_per_m2": 4.46, "asymmetry": 0.57, "isotope": "87Sr", "quadrupole_coupling_size_MHz": 32.9, "highest_NQR_line_MHz": 5.34}, "Sr2": {"Vzz_1e21_V_per_m2": 3.73, "asymmetry": 0.67, "isotope": "87Sr", "quadrupole_coupling_size_MHz": 27.5, "highest_NQR_line_MHz": 4.41}, "Ce": {"Vzz_1e21_V_per_m2": 7.57, "asymmetry": 0.5}, "Zn": {"Vzz_1e21_V_per_m2": 6.49, "asymmetry": 0.56, "Vzz_axis": "towards a neighbouring S", "isotope": "67Zn", "quadrupole_coupling_size_MHz": 19.1, "highest_NQR_line_MHz": 5.45}, "S1": {"Vzz_1e21_V_per_m2": 5.91, "asymmetry": 0.5, "isotope": "33S", "quadrupole_coupling_size_MHz": 9.92, "highest_NQR_line_MHz": 5.16}, "S2": {"Vzz_1e21_V_per_m2": -0.78, "asymmetry": 0.34, "isotope": "33S", "quadrupole_coupling_size_MHz": 1.31, "highest_NQR_line_MHz": 0.666}, "S3": {"Vzz_1e21_V_per_m2": 3.14, "asymmetry": 0.14, "isotope": "33S", "quadrupole_coupling_size_MHz": 5.27, "highest_NQR_line_MHz": 2.64}, "S4": {"Vzz_1e21_V_per_m2": 1.25, "asymmetry": 0.44, "isotope": "33S", "quadrupole_coupling_size_MHz": 2.09, "highest_NQR_line_MHz": 1.08}, "S5": {"Vzz_1e21_V_per_m2": 6.31, "asymmetry": 0.14, "isotope": "33S", "quadrupole_coupling_size_MHz": 10.6, "highest_NQR_line_MHz": 5.31}}}, "structure": {"cell": {"a": 4.054, "b": 17.418, "c": 12.36}, "sites": [["Sr", "4a", 0, 0.1069, 0], ["Sr", "4a", 0, 0.1206, 0.3612], ["Ce", "4a", 0, 0.2055, 0.6632], ["Zn", "4a", 0, 0.4462, 0.2451], ["S", "4a", 0, 0.049, 0.6463], ["S", "4a", 0, 0.2909, 0.015], ["S", "4a", 0, 0.3101, 0.3126], ["S", "4a", 0, 0.3574, 0.6769], ["S", "4a", 0, 0.4982, 0.9099]], "relaxed_in": "r²SCAN", "starting_structure": "a calculated one from the Alexandria database"}, "ground_state": {"method": "r²SCAN", "program": "dft", "energy_above_hull_meV_per_atom": 35, "magnetic_order": "none"}, "notes_on_the_results": {"notes": ["The remaining notes are on the crystal's structure and ground state.", "At its size, the gap in r²SCAN is typically 20 to 40% too narrow, by our tests, and can be under half the real one.", "Its Ce comes out tetravalent, with no moment, which is doubtful in a compound without N, O, F or Cl: in our tests Ce was trivalent in all 30 such compounds that had a gap and a measured structure, though most of their formulas ask for that. So the real crystal, if it exists, may have moments on Ce, and then a narrower gap or none, whatever the method's usual error."]}, "run_times": {"this_property": ["r²SCAN single point with electric field gradients (18 atoms, 120 k-points): 2.2 min on 4 vCPUs (Intel Xeon)."]}}